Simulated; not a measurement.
{"formula": "Y2CuAuO4", "space_group": "P-6m2", "property": "relaxed structure and formation energy", "method": {"name": "r²SCAN", "program": "dft", "known_error": "On oxides and halides in our tests, it missed measured formation enthalpies by 0.07 eV per atom and volumes by 1% on average. Its competing phases and elements may have used any of our builds. Put on one zero, their energies agreed within 0.13 meV per atom in nine of ten, but about one magnetic run in fifty ended in another state."}, "notes": ["A learned potential took the relaxation's first steps, and DFT finished it. No distortion of lower symmetry was looked for, except any that an order of spins or orbitals brings, so the crystal may be unstable against one.", "The values with spin–orbit coupling rest on a further run, with no atom moved. All the others leave it out.", "The hull is built from a list of measured and predicted phases of these elements, in the same method. Most of those were relaxed by a learned potential and then loosely by DFT, which in a few left the potential's cell as it was.", "In our tests the cohesive energies of 22 transition metals missed by 0.4 eV per atom on average, and a compound carries its elements' errors in proportion.", "A label such as O1 counts that element's sites, in the structure's order.", "Our list of phases has no other structure of this formula, so none was compared.", "r²SCAN binds monovalent Cu in oxides too weakly against divalent Cu and the metal, by about 0.1 eV for each Cu atom in our test against measurement. So it makes Cu₂O unstable against CuO and Cu, though the real one is stable.", "r²SCAN puts Cu's and Ag's filled d levels too high, so such a compound's gap is typically 0.8 to 1.5 eV too narrow, and can close."], "structure": {"cell": {"a": 3.545, "c": 11.691}, "sites": [["Y", "2g", 0, 0, 0.2421], ["Cu", "1c", "1/3", "2/3", 0], ["Au", "1f", "2/3", "1/3", 0.5], ["O", "2h", "1/3", "2/3", 0.1546], ["O", "2i", "2/3", "1/3", 0.3272]], "relaxed_in": "r²SCAN", "before_relaxation": {"source": "a calculated one from the Open Quantum Materials Database", "space_group": "P-6m2", "cell": {"a": 3.531, "c": 11.843}, "sites": [["Y", "2g", 0, 0, 0.2417], ["Cu", "1c", "1/3", "2/3", 0], ["Au", "1f", "2/3", "1/3", 0.5], ["O", "2h", "1/3", "2/3", 0.1535], ["O", "2i", "2/3", "1/3", 0.3277]]}}, "values": {"formation_energy_eV_per_atom": -2.518, "energy_above_hull_meV_per_atom": 95, "cohesive_energy_eV_per_atom": 5.88, "band_gap_eV": 2.83, "gap_is_direct": false, "least_direct_gap_eV": 2.93, "density_g_per_cm3": 6.56, "volume_Å3_per_atom": 15.9, "magnetic_order": "none", "formation_energy_with_spin_orbit_eV_per_atom": -2.514, "band_gap_with_spin_orbit_eV": 2.76, "least_direct_gap_with_spin_orbit_eV": 2.82, "dimensions_of_bonding": 3, "is_polar": false, "nearest_neighbours_Å": {"Cu–O": 1.81, "Au–O": 2.02, "Y–O": 2.28}, "neighbours": {"Y": "6 O (3 at 2.28 and 3 at 2.29 Å) [YO₆ octahedron, angles 78 to 102°]", "Cu": "2 O at 1.81 Å (180° apart)", "Au": "2 O at 2.02 Å (180° apart)", "O1": "1 Cu at 1.81 Å and 3 Y at 2.29 Å", "O2": "1 Au at 2.02 Å and 3 Y at 2.28 Å"}, "shortest_distances_of_other_pairs_Å": {"Y–Cu": 3.49, "Y–Y": 3.54, "Cu–Cu": 3.54, "Au–Au": 3.54, "Y–Au": 3.64}, "lowest_mixture_of_other_formulas": [{"formula": "Y2O3", "space_group": "Ia-3", "share_of_atoms": 0.625, "formation_energy_eV_per_atom": -3.871, "structure_is_from": "the Materials Project"}, {"formula": "CuO", "space_group": "C2/c", "share_of_atoms": 0.25, "formation_energy_eV_per_atom": -0.771, "structure_is_from": "the Materials Project"}, {"formula": "Au", "share_of_atoms": 0.125}], "energy_above_that_mixture_meV_per_atom": 95}, "notes_on_the_results": {"notes": ["Through its 6 O, Y shares edges with 6 Y. That count leaves out Cu and Au.", "The formation energy is relative to hcp Y (ferromagnetic in r²SCAN, unlike the real metal; the moments lower that metal by about 40 meV per Y atom), fcc Cu, fcc Au and O₂ molecules.", "No moments survive from a start with parallel spins.", "The band gap is indirect, from H to M. The least direct gap lies at M."]}, "run_times": {"relaxation_and_ground_state": ["The learned potential PET-MAD, first guess at the structure, which DFT may not use (8 atoms): 15 s on 4 vCPUs (AMD EPYC).", "r²SCAN single point, 3 runs (8 atoms): from 10 s (72 k-points) to 16 s (484 k-points) on 4 vCPUs (AMD EPYC), summing to 37 s.", "r²SCAN relaxation (8 atoms, 98 k-points, 5 steps): 13 s on 4 vCPUs (AMD EPYC).", "r²SCAN single point with band energies, 2 runs (8 atoms, 98 k-points): 9 s (bands at 8 k-points) and 15 s (bands at 59 k-points) on 4 vCPUs (AMD EPYC).", "r²SCAN+SOC single point with band energies (8 atoms, 72 k-points, bands at 9 k-points): 26 s on 4 vCPUs (AMD EPYC).", "Together these used 7.7 vCPU-minutes."]}}